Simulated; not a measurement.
{"formula": "YScBr3", "space_group": "C2/m", "property": "spin–orbit splittings at the band edges", "method": {"name": "r²SCAN with spin–orbit coupling", "program": "dft", "known_error": "In our tests on 11 semiconductors with no atom heavier than tellurium, r²SCAN's split-off energies were typically 5% under the measured ones (in Carrier and Wei, arXiv:cond-mat/0403409), while its gaps are usually too narrow, and its spin splittings have had only one test against measurement (Sakano et al., arXiv:1205.3005)."}, "notes": ["The bands, and so the gap, were made self-consistent with spin–orbit coupling, with no atom moved.", "The crystal has an inversion, which with time reversal keeps every level twofold, so no band's spins are split.", "Coordinates of k are in the reciprocal axes of the conventional cell."], "caution": "The crystal's structure or ground state is in some doubt; see the notes after the results.", "values": {"r²SCAN_gap_without_the_coupling_eV": 0.75, "r²SCAN_gap_with_the_coupling_eV": 0.74, "valence_top_at": "Γ", "conduction_bottom_at": "near k = (0, 0.43, 0)", "valence_spin_splitting_meV": 0, "valence_spin_splitting_coefficient_α_eV_Å": 0, "conduction_spin_splitting_meV": 0, "conduction_spin_splitting_coefficient_α_eV_Å": 0}, "structure": {"cell": {"a": 16.587, "b": 3.738, "c": 10.658, "beta": 120.86}, "sites": [["Y", "4i", 0.1318, 0, 0.2826], ["Sc", "4i", 0.4262, 0, 0.0421], ["Br", "4i", 0.0481, 0, 0.7471], ["Br", "4i", 0.2154, 0, 0.1115], ["Br", "4i", 0.3402, 0, 0.4871]], "relaxed_in": "r²SCAN+rVV10", "starting_structure": "a calculated one from the Alexandria database"}, "ground_state": {"method": "r²SCAN+rVV10", "program": "dft", "energy_above_hull_meV_per_atom": 22, "magnetic_order": "none"}, "notes_on_the_results": {"notes": ["Without the coupling, neither edge is a threefold level that lies clear of the other bands, so no split-off energy is given.", "The remaining notes are on the crystal's structure and ground state.", "At its size, the gap in r²SCAN+rVV10 is typically 20 to 40% too narrow, by our tests, and can be under half the real one."]}, "run_times": {"this_property": ["r²SCAN single point, 2 runs (10 atoms): 7 s (36 k-points) and 12 s (144 k-points) on 4 vCPUs (Intel Xeon).", "r²SCAN single point with band energies (10 atoms, 81 k-points, bands at 132 k-points): 9 s on 16 vCPUs (Intel Xeon).", "r²SCAN single point with band energies, 2 runs (10 atoms, 81 k-points, bands at 15 k-points): 8 to 13 s each on 4 vCPUs (Intel Xeon).", "r²SCAN+SOC single point with band energies (10 atoms, 60 k-points, with a search for the band edges over many further k-points): 17 s on 16 vCPUs (Intel Xeon).", "Together these used 9.6 vCPU-minutes."]}}